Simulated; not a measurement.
{"material": "β-AlGaO₃/β-AlIn₀.₂₅Ga₀.₇₅O₃ on β-Al₁.₅Ga₀.₅O₃(010)", "family": "junctions of β-Ga₂O₃'s alloys", "design": {"substrate": "beta-Al1.5Ga0.5O3", "face": "010", "first": "beta-AlGaO3", "second": "beta-AlIn0.25Ga0.75O3"}, "junction": "β-AlGaO₃/β-AlIn₀.₂₅Ga₀.₇₅O₃ on β-Al₁.₅Ga₀.₅O₃(010)", "structure": "β-gallia", "substrate": "β-Al₁.₅Ga₀.₅O₃", "face": "(010)", "method": {"program": "dft", "version": "0.2.0 for most permittivities and relaxations of superlattices", "settings": "PAW at 520 eV. Each layer is relaxed in r²SCAN as a strained bulk crystal. Its band edges are those of a dielectric-dependent hybrid, which is PBE0 with its share of exact exchange set once to the inverse of the layer's electronic permittivity in r²SCAN. r²SCAN adds the shifts from a finer k-mesh and from spin–orbit coupling. The potentials at the atoms of an r²SCAN superlattice line up the two layers, whose middles are held while the interfaces relax, and the barriers are the mean of its two interfaces'."}, "check_against_measurements": {"summary": "The barrier for electrons was compared with 10 measured junctions of β-(Al,Ga)₂O₃ on β-Ga₂O₃ (Bhuiyan et al., 2020, 2021 and 2023; Wakabayashi et al., 2018), each a valence offset from photoemission plus measured gaps, with up to 52% Al, which was rounded to eighths. Its mean error was 0.07 eV in a value and 0.12 eV in a change between two junctions, but nine of the ten come from one laboratory and are uncertain by 0.15 to 0.2 eV, and four are on (100), which isn't offered here since its calculated value depends by up to 0.2 eV on where the alloy's cell is cut. The barrier for holes, on which the type of alignment rests, failed its check, and the face's effect, alloys with In or more Al, other substrates and the gaps are unchecked.", "properties": {"barrier for electrons": {"bar": "met", "least_change_taken_as_resolved": "0.2 eV"}}, "failed": {"barrier for holes": "an error in a change of 0.133 eV, against a bar of 0.06 and 0.125 for predicting no change"}}, "warnings": "An alloy is one small ordered cell, the interfaces are undoped, and the atoms don't vibrate. Whether a layer could be grown, or would relax its strain, separate or take another structure, is untested.", "definitions": "The barrier for electrons is the second layer's conduction edge less the first's, and that for holes is the first's valence edge less the second's. Of the four methods, the last is the result, and the only one that the check against measurements speaks of. The substrate only sets the lattice in the plane. Strain is positive under tension, against a lattice that in an alloy is interpolated linearly between calculated ones.", "barriers_from_the_first_layer_into_the_second_eV": {"r²SCAN": {"electrons": -0.537, "holes": 0.102}, "HSE06": {"electrons": -0.561, "holes": 0.094}, "dielectric-dependent hybrid": {"electrons": -0.59, "holes": 0.063}, "that hybrid with spin–orbit coupling": {"electrons": -0.59, "holes": 0.064}}, "calculated_alignment": "between straddling and staggered, as one barrier is under 0.1 eV", "layers": [{"material": "β-AlGaO₃", "is_an_ordered_model_of_an_alloy": true, "strains_along_the_cell_vectors_in_the_plane_percent": [-0.82, -0.93], "principal_strains_in_the_plane_percent": [-0.97, -0.81], "strain_along_the_growth_percent": -0.29, "mean_bonds_A": {"Al–O": 1.92, "Ga–O in tetrahedra": 1.833}, "electronic_permittivity_r2scan": 3.33, "share_of_exact_exchange": 0.3, "orbitals_of_the_edges_r2scan": {"valence": {"O 2p": 0.981, "Ga 4p": 0.007}, "conduction": {"O 2s": 0.314, "O 2p": 0.059, "Al 3s": 0.193, "Ga 4s": 0.428, "Ga 4p": 0.005}}, "gap_eV": {"r²SCAN": 4.1, "HSE06": 5.238, "dielectric-dependent hybrid": 6.499, "that hybrid with spin–orbit coupling": 6.5}, "structure_before_relaxing_A": {"symbols": ["O", "O", "O", "O", "O", "O", "O", "O", "O", "O", "O", "O", "Al", "Al", "Al", "Al", "Ga", "Ga", "Ga", "Ga"], "cell": [[5.667, 0.0, 0.0], [-2.881247, 11.565508, 0.0], [0.0, 0.0, 2.989989]], "positions": [[0.147964, 1.908309, 0.0], [2.692065, 2.000833, 0.0], [0.027321, 5.736492, 0.0], [2.758433, 5.829016, 0.0], [0.093688, 9.564675, 0.0], [2.637789, 9.657199, 0.0], [4.199056, 0.046262, 1.494994], [1.534311, 3.781921, 1.494994], [4.078412, 3.874445, 1.494994], [-1.292659, 7.691063, 1.494994], [1.251442, 7.783587, 1.494994], [-1.413303, 11.519246, 1.494994], [2.907938, 3.932273, 0.0], [-0.122185, 7.633235, 0.0], [1.318439, 1.850481, 1.494994], [1.467315, 9.715027, 1.494994], [4.245953, 1.040896, 0.0], [-1.4602, 10.524612, 0.0], [-0.019576, 4.741858, 1.494994], [2.805329, 6.82365, 1.494994]]}, "structure_after_relaxing_A": {"symbols": ["O", "O", "O", "O", "O", "O", "O", "O", "O", "O", "O", "O", "Al", "Al", "Al", "Al", "Ga", "Ga", "Ga", "Ga"], "cell": [[5.667, 0.0, 0.0], [-2.881247, 11.565508, 0.0], [0.0, 0.0, 2.965235]], "positions": [[0.184461, 1.920845, 0.0], [2.672561, 2.021393, 0.0], [0.019418, 5.802553, 0.0], [2.766335, 5.762955, 0.0], [0.113192, 9.544115, 0.0], [2.601292, 9.644663, -0.0], [4.206959, -0.019799, 1.482617], [1.553816, 3.761361, 1.482617], [4.041915, 3.861909, 1.482617], [-1.256162, 7.703599, 1.482617], [1.231937, 7.804147, 1.482617], [-1.421205, 11.585307, 1.482617], [2.888287, 3.923096, 0.0], [-0.102534, 7.642412, 0.0], [1.338089, 1.859658, 1.482617], [1.447664, 9.70585, 1.482617], [4.25412, 1.047973, 0.0], [-1.468367, 10.517535, 0.0], [-0.027744, 4.734781, 1.482617], [2.813497, 6.830727, 1.482617]]}}, {"material": "β-AlIn₀.₂₅Ga₀.₇₅O₃", "is_an_ordered_model_of_an_alloy": true, "strains_along_the_cell_vectors_in_the_plane_percent": [-1.73, -2.41], "principal_strains_in_the_plane_percent": [-2.77, -1.59], "strain_along_the_growth_percent": 1.07, "mean_bonds_A": {"In–O": 2.108, "Al–O": 1.933, "Ga–O in tetrahedra": 1.823, "Al–O in tetrahedra": 1.78}, "electronic_permittivity_r2scan": 3.38, "share_of_exact_exchange": 0.296, "orbitals_of_the_edges_r2scan": {"valence": {"O 2p": 0.983, "Ga 3d": 0.007}, "conduction": {"O 2s": 0.293, "O 2p": 0.096, "In 5s": 0.151, "Al 3s": 0.134, "Al 3p": 0.008, "Ga 4s": 0.303, "Ga 4p": 0.01}}, "gap_eV": {"r²SCAN": 3.665, "HSE06": 4.77, "dielectric-dependent hybrid": 5.973, "that hybrid with spin–orbit coupling": 5.974}, "structure_before_relaxing_A": {"symbols": ["O", "O", "O", "O", "O", "O", "O", "O", "O", "O", "O", "O", "In", "Al", "Al", "Al", "Ga", "Al", "Ga", "Ga"], "cell": [[5.667, 0.0, 0.0], [-2.881247, 11.565508, 0.0], [0.0, 0.0, 3.061312]], "positions": [[0.147964, 1.908309, 0.0], [2.692065, 2.000833, 0.0], [0.027321, 5.736492, 0.0], [2.758433, 5.829016, 0.0], [0.093688, 9.564675, 0.0], [2.637789, 9.657199, 0.0], [4.199056, 0.046262, 1.530656], [1.534311, 3.781921, 1.530656], [4.078412, 3.874445, 1.530656], [-1.292659, 7.691063, 1.530656], [1.251442, 7.783587, 1.530656], [-1.413303, 11.519246, 1.530656], [2.907938, 3.932273, 0.0], [-0.122185, 7.633235, 0.0], [1.318439, 1.850481, 1.530656], [1.467315, 9.715027, 1.530656], [4.245953, 1.040896, 0.0], [-1.4602, 10.524612, 0.0], [-0.019576, 4.741858, 1.530656], [2.805329, 6.82365, 1.530656]]}, "structure_after_relaxing_A": {"symbols": ["O", "O", "O", "O", "O", "O", "O", "O", "O", "O", "O", "O", "In", "Al", "Al", "Al", "Ga", "Al", "Ga", "Ga"], "cell": [[5.667, 0.0, 0.0], [-2.881247, 11.565508, 0.0], [0.0, 0.0, 3.053394]], "positions": [[0.167405, 1.749156, 0.0], [2.588359, 1.800831, 0.0], [0.058879, 5.883707, 0.0], [2.790338, 6.019556, 0.0], [0.073717, 9.608052, 0.0], [2.615235, 9.668257, 0.0], [4.184753, -0.042889, 1.526697], [1.426862, 3.659728, 1.526697], [4.27764, 3.777083, 1.526697], [-1.200156, 7.787744, 1.526697], [1.21749, 7.889968, 1.526697], [-1.475978, 11.405388, 1.526697], [2.907148, 3.934951, 0.0], [-0.08782, 7.738327, 0.0], [1.261659, 1.697866, 1.526697], [1.449249, 9.73925, 1.526697], [4.216045, 0.949778, 0.0], [-1.488773, 10.499671, 0.0], [0.037895, 4.862108, 1.526697], [2.837586, 7.026549, 1.526697]]}}], "superlattice": {"thicknesses_A": {"β-AlGaO₃": 10.4, "β-AlIn₀.₂₅Ga₀.₇₅O₃": 10.7}, "atoms_held": [2, 5, 9, 12, 16, 19, 22, 25, 29, 32, 36, 39, 44, 47, 50, 53, 58, 61, 64, 67, 71, 74, 78, 81, 85, 88, 93, 96, 100, 103, 107, 110, 113, 116, 121, 124, 127, 130, 135, 138], "structure_before_relaxing_A": {"symbols": ["O", "O", "O", "O", "O", "O", "O", "O", "O", "O", "O", "O", "O", "O", "O", "O", "O", "O", "O", "O", "O", "O", "O", "O", "O", "O", "O", "O", "O", "O", "O", "O", "O", "O", "O", "O", "O", "O", "O", "O", "O", "O", "Al", "Al", "Al", "Al", "Al", "Al", "Al", "Al", "Al", "Al", "Al", "Al", "Al", "Al", "Ga", "Ga", "Ga", "Ga", "Ga", "Ga", "Ga", "Ga", "Ga", "Ga", "Ga", "Ga", "Ga", "Ga", "O", "O", "O", "O", "O", "O", "O", "O", "O", "O", "O", "O", "O", "O", "O", "O", "O", "O", "O", "O", "O", "O", "O", "O", "O", "O", "O", "O", "O", "O", "O", "O", "O", "O", "O", "O", "O", "O", "O", "O", "O", "O", "In", "In", "In", "Al", "Al", "Al", "Al", "Al", "Al", "Al", "Al", "Al", "Al", "Al", "Ga", "Ga", "Ga", "Al", "Al", "Al", "Al", "Ga", "Ga", "Ga", "Ga", "Ga", "Ga", "Ga"], "cell": [[5.667, 0.0, 0.0], [-2.881247, 11.565508, 0.0], [0.0, 0.0, 21.065202]], "positions": [[0.184461, 1.920845, 0.0], [0.184461, 1.920845, 2.965235], [0.184461, 1.920845, 5.93047], [0.184461, 1.920845, 8.895705], [2.672561, 2.021393, 2.965235], [2.672561, 2.021393, 5.93047], [2.672561, 2.021393, 8.895705], [0.019418, 5.802553, 0.0], [0.019418, 5.802553, 2.965235], [0.019418, 5.802553, 5.93047], [0.019418, 5.802553, 8.895705], [2.766335, 5.762955, 2.965235], [2.766335, 5.762955, 5.93047], [2.766335, 5.762955, 8.895705], [0.113192, 9.544115, 0.0], [0.113192, 9.544115, 2.965235], [0.113192, 9.544115, 5.93047], [0.113192, 9.544115, 8.895705], [2.601292, 9.644663, 2.965235], [2.601292, 9.644663, 5.93047], [2.601292, 9.644663, 8.895705], [1.325712, 11.545709, 1.482617], [1.325712, 11.545709, 4.447852], [1.325712, 11.545709, 7.413087], [1.553816, 3.761361, 1.482617], [1.553816, 3.761361, 4.447852], [1.553816, 3.761361, 7.413087], [1.553816, 3.761361, 10.378322], [4.041915, 3.861909, 1.482617], [4.041915, 3.861909, 4.447852], [4.041915, 3.861909, 7.413087], [-1.256162, 7.703599, 1.482617], [-1.256162, 7.703599, 4.447852], [-1.256162, 7.703599, 7.413087], [-1.256162, 7.703599, 10.378322], [1.231937, 7.804147, 1.482617], [1.231937, 7.804147, 4.447852], [1.231937, 7.804147, 7.413087], [1.460042, 0.019799, 1.482617], [1.460042, 0.019799, 4.447852], [1.460042, 0.019799, 7.413087], [1.460042, 0.019799, 10.378322], [2.888287, 3.923096, 0.0], [2.888287, 3.923096, 2.965235], [2.888287, 3.923096, 5.93047], [2.888287, 3.923096, 8.895705], [-0.102534, 7.642412, 2.965235], [-0.102534, 7.642412, 5.93047], [-0.102534, 7.642412, 8.895705], [1.338089, 1.859658, 1.482617], [1.338089, 1.859658, 4.447852], [1.338089, 1.859658, 7.413087], [1.447664, 9.70585, 1.482617], [1.447664, 9.70585, 4.447852], [1.447664, 9.70585, 7.413087], [1.447664, 9.70585, 10.378322], [4.25412, 1.047973, 0.0], [4.25412, 1.047973, 2.965235], [4.25412, 1.047973, 5.93047], [4.25412, 1.047973, 8.895705], [-1.468367, 10.517535, 2.965235], [-1.468367, 10.517535, 5.93047], [-1.468367, 10.517535, 8.895705], [-0.027744, 4.734781, 1.482617], [-0.027744, 4.734781, 4.447852], [-0.027744, 4.734781, 7.413087], [2.813497, 6.830727, 1.482617], [2.813497, 6.830727, 4.447852], [2.813497, 6.830727, 7.413087], [2.813497, 6.830727, 10.378322], [0.167405, 1.749156, 11.905019], [0.167405, 1.749156, 14.958413], [0.167405, 1.749156, 18.011808], [2.588359, 1.800831, 11.905019], [2.588359, 1.800831, 14.958413], [2.588359, 1.800831, 18.011808], [2.588359, 1.800831, 0.0], [0.058879, 5.883707, 11.905019], [0.058879, 5.883707, 14.958413], [0.058879, 5.883707, 18.011808], [2.790338, 6.019556, 11.905019], [2.790338, 6.019556, 14.958413], [2.790338, 6.019556, 18.011808], [2.790338, 6.019556, 0.0], [0.073717, 9.608052, 11.905019], [0.073717, 9.608052, 14.958413], [0.073717, 9.608052, 18.011808], [2.615235, 9.668257, 11.905019], [2.615235, 9.668257, 14.958413], [2.615235, 9.668257, 18.011808], [2.615235, 9.668257, 0.0], [1.303506, 11.522619, 10.378322], [1.303506, 11.522619, 13.431716], [1.303506, 11.522619, 16.48511], [1.303506, 11.522619, 19.538504], [1.426862, 3.659728, 13.431716], [1.426862, 3.659728, 16.48511], [1.426862, 3.659728, 19.538504], [4.27764, 3.777083, 10.378322], [4.27764, 3.777083, 13.431716], [4.27764, 3.777083, 16.48511], [4.27764, 3.777083, 19.538504], [-1.200156, 7.787744, 13.431716], [-1.200156, 7.787744, 16.48511], [-1.200156, 7.787744, 19.538504], [1.21749, 7.889968, 10.378322], [1.21749, 7.889968, 13.431716], [1.21749, 7.889968, 16.48511], [1.21749, 7.889968, 19.538504], [-1.475978, 11.405388, 13.431716], [-1.475978, 11.405388, 16.48511], [-1.475978, 11.405388, 19.538504], [2.907148, 3.934951, 11.905019], [2.907148, 3.934951, 14.958413], [2.907148, 3.934951, 18.011808], [-0.08782, 7.738327, 11.905019], [-0.08782, 7.738327, 14.958413], [-0.08782, 7.738327, 18.011808], [-0.08782, 7.738327, 0.0], [1.261659, 1.697866, 10.378322], [1.261659, 1.697866, 13.431716], [1.261659, 1.697866, 16.48511], [1.261659, 1.697866, 19.538504], [1.449249, 9.73925, 13.431716], [1.449249, 9.73925, 16.48511], [1.449249, 9.73925, 19.538504], [4.216045, 0.949778, 11.905019], [4.216045, 0.949778, 14.958413], [4.216045, 0.949778, 18.011808], [-1.488773, 10.499671, 11.905019], [-1.488773, 10.499671, 14.958413], [-1.488773, 10.499671, 18.011808], [-1.488773, 10.499671, 0.0], [0.037895, 4.862108, 10.378322], [0.037895, 4.862108, 13.431716], [0.037895, 4.862108, 16.48511], [0.037895, 4.862108, 19.538504], [2.837586, 7.026549, 13.431716], [2.837586, 7.026549, 16.48511], [2.837586, 7.026549, 19.538504]]}, "structure_after_relaxing_A": {"symbols": ["O", "O", "O", "O", "O", "O", "O", "O", "O", "O", "O", "O", "O", "O", "O", "O", "O", "O", "O", "O", "O", "O", "O", "O", "O", "O", "O", "O", "O", "O", "O", "O", "O", "O", "O", "O", "O", "O", "O", "O", "O", "O", "Al", "Al", "Al", "Al", "Al", "Al", "Al", "Al", "Al", "Al", "Al", "Al", "Al", "Al", "Ga", "Ga", "Ga", "Ga", "Ga", "Ga", "Ga", "Ga", "Ga", "Ga", "Ga", "Ga", "Ga", "Ga", "O", "O", "O", "O", "O", "O", "O", "O", "O", "O", "O", "O", "O", "O", "O", "O", "O", "O", "O", "O", "O", "O", "O", "O", "O", "O", "O", "O", "O", "O", "O", "O", "O", "O", "O", "O", "O", "O", "O", "O", "O", "O", "In", "In", "In", "Al", "Al", "Al", "Al", "Al", "Al", "Al", "Al", "Al", "Al", "Al", "Ga", "Ga", "Ga", "Al", "Al", "Al", "Al", "Ga", "Ga", "Ga", "Ga", "Ga", "Ga", "Ga"], "cell": [[5.667, 0.0, 0.0], [-2.881247, 11.565508, 0.0], [0.0, 0.0, 21.065202]], "positions": [[0.191281, 1.833146, -0.028046], [0.195173, 1.891645, 2.946855], [0.184461, 1.920845, 5.93047], [0.196142, 1.834418, 8.901996], [2.670007, 2.012268, 2.951531], [2.672561, 2.021393, 5.93047], [2.665272, 1.988448, 8.893576], [0.036575, 5.852538, -0.005973], [0.018474, 5.805674, 2.959034], [0.019418, 5.802553, 5.93047], [0.043016, 5.850139, 8.881769], [2.755316, 5.767313, 2.954472], [2.766335, 5.762955, 5.93047], [2.767816, 5.780542, 8.92876], [0.063677, 9.579538, -0.016152], [0.110004, 9.544121, 2.962202], [0.113192, 9.544115, 5.93047], [0.113041, 9.555694, 8.892836], [2.598066, 9.655623, 2.954949], [2.601292, 9.644663, 5.93047], [2.59275, 9.632296, 8.916684], [1.313809, 11.544763, 1.474762], [1.325712, 11.545709, 4.447852], [1.327814, 11.540538, 7.407698], [1.538912, 3.749641, 1.470731], [1.553816, 3.761361, 4.447852], [1.54677, 3.755785, 7.410779], [1.503031, 3.711141, 10.266286], [4.033602, 3.875478, 1.499919], [4.041915, 3.861909, 4.447852], [4.04194, 3.870198, 7.384827], [-1.264962, 7.705543, 1.470255], [-1.256162, 7.703599, 4.447852], [-1.26089, 7.708074, 7.413425], [-1.234658, 7.742935, 10.391708], [1.234506, 7.8257, 1.453566], [1.231937, 7.804147, 4.447852], [1.234141, 7.810292, 7.414364], [1.455983, -0.041582, 1.395365], [1.460042, 0.019799, 4.447852], [1.463331, -0.003082, 7.427978], [1.427319, -0.072916, 10.476026], [2.871109, 3.908679, 0.036815], [2.881441, 3.920634, 2.970284], [2.888287, 3.923096, 5.93047], [2.877808, 3.909723, 8.83923], [-0.109087, 7.651287, 2.958921], [-0.102534, 7.642412, 5.93047], [-0.101421, 7.678339, 8.892093], [1.336189, 1.814698, 1.45418], [1.338089, 1.859658, 4.447852], [1.335669, 1.832695, 7.419912], [1.453535, 9.71731, 1.455112], [1.447664, 9.70585, 4.447852], [1.44835, 9.708689, 7.416544], [1.443943, 9.719606, 10.418643], [4.238966, 1.023705, -0.024692], [4.253674, 1.039296, 2.959452], [4.25412, 1.047973, 5.93047], [4.242152, 1.026689, 8.901303], [-1.467987, 10.528235, 2.939358], [-1.468367, 10.517535, 5.93047], [-1.478471, 10.510165, 8.93022], [-0.034486, 4.75076, 1.463769], [-0.027744, 4.734781, 4.447852], [-0.030112, 4.746776, 7.419967], [2.805298, 6.826593, 1.461562], [2.813497, 6.830727, 4.447852], [2.811322, 6.829508, 7.419111], [2.819721, 6.921977, 10.373017], [0.16036, 1.831942, 11.90682], [0.167405, 1.749156, 14.958413], [0.164086, 1.800466, 18.025345], [2.605594, 1.831012, 11.91635], [2.588359, 1.800831, 14.958413], [2.598577, 1.815416, 18.012782], [2.662017, 1.988012, -0.019536], [0.019598, 5.8297, 11.890284], [0.058879, 5.883707, 14.958413], [0.020909, 5.834878, 18.041716], [2.765692, 5.999443, 11.943502], [2.790338, 6.019556, 14.958413], [2.764101, 5.995719, 17.983712], [2.759773, 5.780527, -0.052614], [0.068479, 9.59105, 11.897625], [0.073717, 9.608052, 14.958413], [0.066612, 9.592617, 18.031927], [2.617163, 9.677672, 11.924693], [2.615235, 9.668257, 14.958413], [2.61134, 9.690047, 18.00897], [2.623548, 9.688857, -0.038857], [1.310225, 11.530584, 10.387277], [1.304645, 11.523761, 13.428311], [1.303506, 11.522619, 16.48511], [1.299522, 11.535205, 19.547883], [1.448543, 3.666816, 13.415356], [1.426862, 3.659728, 16.48511], [1.494852, 3.7044, 19.660314], [4.157893, 3.825774, 10.17371], [4.276422, 3.770946, 13.419175], [4.27764, 3.777083, 16.48511], [4.143433, 3.833024, 19.750596], [-1.1998, 7.785235, 13.43133], [-1.200156, 7.787744, 16.48511], [-1.238969, 7.739894, 19.540332], [1.220232, 7.844701, 10.412494], [1.211538, 7.884896, 13.43401], [1.21749, 7.889968, 16.48511], [1.22349, 7.857761, 19.535918], [-1.475602, 11.424217, 13.443605], [-1.475978, 11.405388, 16.48511], [-1.455779, 11.452147, 19.517629], [2.944838, 3.943064, 11.85354], [2.907148, 3.934951, 14.958413], [2.931201, 3.931457, 18.060605], [-0.097794, 7.699689, 11.899649], [-0.08782, 7.738327, 14.958413], [-0.100833, 7.707041, 18.029448], [-0.108472, 7.689213, -0.015526], [1.301944, 1.776307, 10.404927], [1.270607, 1.725584, 13.436265], [1.261659, 1.697866, 16.48511], [1.299338, 1.756286, 19.537322], [1.447735, 9.73418, 13.435866], [1.449249, 9.73925, 16.48511], [1.45117, 9.727776, 19.528944], [4.234734, 0.963023, 11.91081], [4.216045, 0.949778, 14.958413], [4.229596, 0.949059, 18.01468], [-1.483396, 10.499666, 11.938763], [-1.488773, 10.499671, 14.958413], [-1.484693, 10.503827, 18.011871], [-1.478943, 10.50892, -0.052718], [0.011555, 4.792441, 10.361232], [0.04655, 4.847695, 13.438497], [0.037895, 4.862108, 16.48511], [0.004788, 4.793341, 19.576395], [2.835881, 7.028391, 13.440742], [2.837586, 7.026549, 16.48511], [2.815643, 6.91256, 19.560628]]}}, "run_times": ["r²SCAN relaxation of a strained layer in the DFT code, 2 runs (20 atoms): 29 to 48 s each on 16 vCPUs (AMD EPYC).", "r²SCAN bands and permittivity of a strained layer in the DFT code, 2 runs (20 atoms): 60 to 76 s each on 16 vCPUs (AMD EPYC).", "r²SCAN, HSE06, dielectric-dependent hybrid and spin–orbit levels of a strained layer in the DFT code, 2 runs (20 atoms): 94 to 123 s each on 16 vCPUs (AMD EPYC).", "r²SCAN relaxation of the superlattice (140 atoms): 151 s on 16 vCPUs (AMD EPYC)."]}